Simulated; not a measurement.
{"material": "amorphous Si₇₆Sr₁₄Al₅B₅ oxide", "nominal_atomic_percent": {"Al": 1.78, "B": 1.78, "O": 64.41, "Si": 27.05, "Sr": 4.98}, "how_its_cells_were_made": "The learned potential PET-MAD-S 1.6 cooled 6 melts of about 101 atoms (starting temperature 4300 to 4500 K) at 120 K/ps, with its pressure corrected to DFT's, to 45% of their starting temperature, and then to 300 K in a few ps. VASP, in r²SCAN+rVV10 without spin, then relaxed each glass's atoms and volume at 0 K. Springs kept the hot anions from pairing. So fast a quench leaves more disorder than a real glass has, and the composition may really crystallise or unmix.", "cell": "Number 1 of 5. One cell's values scatter about the glass's.", "atoms_in_the_cell": {"Al": 2, "B": 2, "O": 65, "Si": 27, "Sr": 5}, "structure": {"method": "A learned potential's quench, last relaxed in r²SCAN+rVV10 by our DFT code.", "cubic_cell_side_angstrom": 11.331, "positions_angstrom": {"Al": [[0.09, 3.44, 2.12], [6.02, 8.34, 2.46]], "B": [[10.94, 11.16, 2.14], [1.64, 0.91, 2.12]], "O": [[7.17, 5.39, 9.76], [9.37, 8.47, 10.12], [8.54, 5.45, 7.06], [4.61, 5.76, 10.33], [1.68, 8.9, 3.6], [8.83, 1.41, 5.11], [4.38, 3.72, 5.7], [0.15, 9.52, 5.67], [4.2, 11.04, 4.92], [2.82, 0.35, 2.65], [0.82, 11.31, 1.46], [6.58, 2.95, 6.88], [2.35, 1.14, 9.3], [7.72, 8.89, 2.82], [4.39, 8.78, 3.24], [8.38, 6.03, 4.4], [8.88, 10.2, 5.74], [9.81, 2.88, 1.8], [3.24, 8.73, 5.69], [2.83, 1.94, 4.65], [2.58, 2.44, 7.18], [3.63, 6.78, 1.25], [6.71, 10.98, 10.82], [8.97, 11.07, 9.57], [3.16, 8.06, 10.35], [8.86, 6.71, 1.97], [5.38, 9.48, 6.91], [0.06, 4.51, 3.48], [1.28, 2.17, 2.22], [11.04, 10.68, 3.42], [5.12, 4.84, 8.03], [7.17, 1.62, 9.08], [10.3, 8.22, 3.68], [1.85, 4.29, 5.44], [1.25, 6.42, 1.86], [0.23, 4.3, 0.54], [6.92, 11.17, 4.2], [7.53, 1.6, 2.35], [9.75, 0.26, 1.68], [10.85, 6.73, 11.24], [6.32, 5.24, 5.65], [2.03, 5.7, 10.74], [0.61, 9.15, 10.89], [4.83, 1.39, 8.0], [2.99, 6.68, 3.87], [10.21, 9.51, 7.91], [8.44, 1.71, 11.26], [3.14, 10.96, 7.25], [7.51, 4.5, 2.21], [10.67, 0.51, 6.74], [6.27, 6.64, 2.9], [10.49, 4.59, 8.86], [6.99, 0.41, 6.75], [9.54, 2.92, 7.14], [10.0, 8.92, 1.27], [3.12, 4.45, 2.44], [7.21, 7.61, 6.27], [11.24, 2.55, 5.18], [5.69, 11.03, 1.86], [7.57, 9.21, 8.33], [5.73, 8.78, 0.78], [5.73, 7.32, 8.46], [5.13, 1.61, 3.42], [10.85, 4.97, 6.16], [4.05, 10.63, 11.11]], "Si": [[10.07, 1.87, 6.05], [0.29, 4.15, 5.01], [10.6, 8.38, 11.19], [8.9, 1.63, 1.49], [7.69, 6.12, 5.85], [7.74, 5.91, 2.87], [3.73, 0.87, 3.9], [4.05, 10.05, 6.2], [7.8, 0.65, 10.2], [10.31, 10.27, 6.5], [5.5, 10.32, 0.36], [0.75, 5.83, 0.44], [3.43, 6.64, 10.94], [6.38, 0.64, 2.92], [6.46, 8.38, 7.5], [5.61, 4.21, 6.66], [3.15, 8.27, 4.13], [5.78, 5.84, 9.2], [0.14, 9.26, 4.07], [2.88, 3.12, 5.73], [3.23, 1.15, 7.98], [9.86, 4.53, 7.4], [2.75, 5.96, 2.41], [6.4, 1.58, 7.69], [7.89, 0.12, 5.43], [9.15, 8.25, 2.48], [8.99, 9.54, 9.0]], "Sr": [[1.2, 3.43, 9.55], [2.24, 9.95, 9.42], [2.64, 9.3, 1.2], [5.32, 4.18, 3.2], [8.84, 4.84, 11.24]]}}, "density": {"method": "The volume that VASP's r²SCAN+rVV10 gave after the learned potential's quench.", "known_error": "It was 4% from the measured density (root mean square) in 45 oxide glasses and dense films.", "g_per_cm3": 2.64}, "thermal_conductivity": {"method": "Calculated by the harmonic theory of Allen and Feldman, in r²SCAN+rVV10 without spin, by our plane-wave PAW DFT code. That relaxed the cell's atoms again at its volume, to 0.003 eV/Å, and found its force constants by perturbation theory, at 500 eV and Γ. They were interpolated to 4×4×4 wavevectors, with the long-ranged forces of the Born charges. A mode's diffusivity sums its couplings to the others by the heat flux, and we gave that sum's delta function a Gaussian's standard deviation of 1.4 meV, which is four spacings of the lower half of the modes. The modes have Bose–Einstein statistics, and the structure is frozen at every temperature. Anharmonicity, the long free paths of sound waves, any electrons' heat and a film's interfaces are left out.", "known_error": "It usually reads low, and it failed its check on films. For about 55 bulk oxide glasses at room temperature, it gave a median 0.8 of the measured value, and 0.65 to 1.1 for eight in ten. About a quarter of those were measured as diffusivities, which we multiplied by our own heat capacities. For 19 oxide and nitride films the median was 0.8 too, but that range was 0.5 to 1.6, and it predicted the changes between one laboratory's films no better than assuming none. In–Zn and In–Ga–Zn oxides read 0.45 to 0.75, and no oxide of Hf or Zr could be checked. Other temperatures are nearly unchecked, and the cold values can be much lower still, as Si₃N₄'s was at 100 K.", "at_300_k_w_per_m_k": 0.793, "along_x_y_and_z_at_300_k_w_per_m_k": [0.879, 0.707, 0.793], "by_temperature_w_per_m_k": {"100 K": 0.407, "150 K": 0.555, "200 K": 0.66, "250 K": 0.736, "300 K": 0.793, "400 K": 0.872, "500 K": 0.922, "600 K": 0.955}}, "dielectric_response": {"method": "Perturbation theory in r²SCAN+rVV10 by our DFT code, on a shifted 2×2×2 mesh, with the ions' part from the harmonic modes at Γ. One soft mode can dominate that part in a cell.", "known_error": "These weren't themselves checked against measurements. In 356 oxide cells both constants were a median 2% above those of a method in VASP, whose static constant erred by about 25% against measured oxides. That one was 1.6 to 1.8 times too high for five of nine films with much La or Zr, and only 0.4 to 0.6 of the four highest measured constants, those of Nb₂O₅, SrTa₂O₆, LaLuO₃ and a bismuth borate.", "electronic_dielectric_constant": 2.32, "static_dielectric_constant": 5.36, "mean_born_charges_e": {"Al": 2.75, "B": 2.22, "O": -1.65, "Si": 3.16, "Sr": 2.42}}, "notes_on_the_results": {"remarks": ["One melt gave no relaxation. The relaxation stalled."]}, "run_times": ["r²SCAN+rVV10 relaxation, perturbation theory with a field and Allen–Feldman sums in our DFT code (101 atoms): 478 s on 16 vCPUs (AMD EPYC)."]}